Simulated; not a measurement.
{"formula": "RbEuSiS4", "space_group": "P2_12_12_1", "property": "phonon spectrum", "method": {"name": "harmonic phonons by finite displacements in r²SCAN+rVV10", "program": "The DFT code for the forces and phonopy 4.13 for the interpolation, with our own scripts for the force constants and sums", "known_error": "In our tests on crystals that r²SCAN makes magnetic metals, the highest optical frequency at Γ, without any longitudinal shift, was typically 4% from the measured one and at worst 19% (12 crystals), but it gave a stable ferromagnet (hcp Co) a large imaginary mode in two programs."}, "notes": ["The force constants are from frozen waves at 8 distinct wavevectors, on a superlattice that is at least 12 Å across. The softest waves were calculated again with more k-points.", "The electrons are smeared by 0.15 eV, which weakens any anomaly that comes from the Fermi surface.", "The sums over the modes are given whether or not the crystal survives to each temperature, and leave out anharmonicity, thermal expansion, the electrons' part and the spins' part.", "The k-points can move a metal's low modes far: in our tests a denser mesh raised one by half in one metal, and made a large imaginary one real in another.", "An instability that the Fermi surface causes between the calculated wavevectors could be missed, as could a weak one to a uniform strain.", "The Debye temperature is that of a Debye spectrum with the same mean frequency, and can lie far from the usual one, which rests on the sound waves.", "The dispersion's lines are in the reciprocal axes of the conventional cell, and run from Γ up to the wave that doubles the primitive cell. A point with * is interpolated, which is least sure for the lowest branches, and can make a real mode imaginary.", "Wavevectors q are in the reciprocal axes of the conventional cell.", "The remaining notes are on the crystal's structure and ground state.", "r²SCAN can make the volume of a compound of divalent Eu 5% too small. It also binds trivalent Eu too weakly, by about 0.6 eV for each Eu atom beyond its usual error, in our test against measurement."], "caution": "Some of these results are doubtful; see the notes after them.", "structure": {"cell": {"a": 6.486, "b": 6.684, "c": 16.856}, "sites": [["Rb", "4a", 0.0253, 0.0064, 0.0329], ["Eu", "4a", 0.2122, 0.0327, 0.7764], ["Si", "4a", 0.2141, 0.5143, 0.1612], ["S", "4a", 0.0418, 0.0147, 0.4153], ["S", "4a", 0.0687, 0.2544, 0.6392], ["S", "4a", 0.1113, 0.7527, 0.6484], ["S", "4a", 0.1129, 0.5611, 0.2797]], "relaxed_in": "r²SCAN+rVV10", "starting_structure": "a calculated one from the Materials Project"}, "values": {"has_imaginary_modes": false, "highest_frequency_cm-1": 546, "optical_frequencies_at_gamma_cm-1": [21, 26, 41, 47, 47, 50, 52, 55, 58, 62, 63, 73, 75, 78, 80, 81, 81, 85, 87, 88, 94, 109, 111, 116, 116, 123, 123, 132, 132, 134, 136, 139, 141, 143, 143, 147, 149, 160, 160, 167, 168, 178, 178, 180, 181, 191, 192, 205, 206, 217, 217, 226, 226, 236, 237, 243, 245, 258, 259, 261, 261, 262, 262, 269, 269, 399, 399, 400, 401, 499, 500, 501, 501, 515, 515, 517, 519, 538, 538, 540, 541], "frequencies_at_zone_boundary_cm-1": {"q = (0, 0, 1/2)": [14, 14, 17, 17, 33, 33, 45, 45, 51, 51, 55, 55, 63, 63, 75, 75, 79, 79, 81, 81, 85, 85, 92, 92, 110, 110, 116, 116, 123, 123, 133, 133, 134, 134, 140, 140, 143, 143, 148, 148, 160, 160, 167, 167, 178, 178, 180, 180, 192, 192, 205, 205, 217, 217, 226, 226, 237, 237, 244, 244, 259, 259, 261, 261, 262, 262, 269, 269, 399, 399, 401, 401, 500, 500, 501, 501, 515, 515, 518, 518, 538, 538, 540, 540], "q = (1/2, 0, 0)": [39, 39, 44, 44, 47, 47, 49, 49, 52, 52, 58, 58, 65, 65, 74, 74, 79, 79, 84, 84, 88, 88, 89, 89, 108, 108, 114, 114, 120, 120, 129, 129, 138, 138, 140, 140, 148, 148, 150, 150, 151, 151, 159, 159, 179, 179, 183, 183, 196, 196, 200, 200, 222, 222, 225, 225, 238, 238, 240, 240, 260, 260, 262, 262, 268, 268, 269, 269, 398, 398, 399, 399, 500, 500, 502, 502, 511, 511, 518, 518, 542, 542, 544, 544], "q = (1/2, 0, 1/2)": [40, 40, 42, 42, 46, 46, 50, 50, 55, 55, 60, 60, 60, 60, 74, 74, 82, 82, 82, 82, 87, 87, 89, 89, 108, 108, 113, 113, 120, 120, 129, 129, 139, 139, 140, 140, 148, 148, 150, 150, 151, 151, 159, 159, 179, 179, 183, 183, 196, 196, 200, 200, 222, 222, 225, 225, 238, 238, 240, 240, 260, 260, 262, 262, 268, 268, 268, 268, 398, 398, 399, 399, 500, 500, 502, 502, 511, 511, 518, 518, 542, 542, 544, 544], "q = (0, 1/2, 0)": [43, 43, 46, 46, 49, 49, 51, 51, 55, 55, 59, 59, 65, 65, 67, 67, 70, 70, 73, 73, 87, 87, 88, 88, 118, 118, 120, 120, 131, 131, 133, 133, 135, 135, 137, 137, 150, 150, 151, 151, 172, 172, 175, 175, 185, 185, 185, 185, 202, 202, 203, 203, 221, 221, 222, 222, 237, 237, 237, 237, 260, 260, 260, 260, 263, 263, 264, 264, 396, 396, 396, 396, 502, 502, 503, 503, 522, 522, 522, 522, 540, 540, 542, 542], "q = (0, 1/2, 1/2)": [43, 43, 47, 47, 50, 50, 50, 50, 56, 56, 58, 58, 65, 65, 67, 67, 70, 70, 73, 73, 87, 87, 87, 87, 118, 118, 120, 120, 131, 131, 133, 133, 135, 135, 136, 136, 150, 150, 151, 151, 172, 172, 174, 174, 185, 185, 185, 185, 202, 202, 203, 203, 221, 221, 222, 222, 237, 237, 237, 237, 260, 260, 260, 260, 263, 263, 263, 263, 396, 396, 396, 396, 502, 502, 503, 503, 522, 522, 522, 522, 540, 540, 542, 542], "q = (1/2, 1/2, 0)": [43, 43, 44, 44, 57, 57, 59, 59, 64, 64, 65, 65, 68, 68, 68, 68, 77, 77, 80, 80, 87, 87, 88, 88, 116, 116, 117, 117, 122, 122, 123, 123, 138, 138, 139, 139, 151, 151, 151, 151, 172, 172, 172, 172, 187, 187, 187, 187, 202, 202, 203, 203, 225, 225, 225, 225, 233, 233, 233, 233, 260, 260, 260, 260, 266, 266, 266, 266, 394, 394, 394, 394, 504, 504, 504, 504, 517, 517, 517, 517, 546, 546, 546, 546], "q = (1/2, 1/2, 1/2)": [44, 44, 44, 44, 58, 58, 58, 58, 63, 63, 63, 63, 70, 70, 70, 70, 78, 78, 78, 78, 88, 88, 88, 88, 117, 117, 117, 117, 122, 122, 122, 122, 139, 139, 139, 139, 151, 151, 151, 151, 172, 172, 172, 172, 187, 187, 187, 187, 202, 202, 202, 202, 225, 225, 225, 225, 233, 233, 233, 233, 260, 260, 260, 260, 266, 266, 266, 266, 394, 394, 394, 394, 504, 504, 504, 504, 517, 517, 517, 517, 546, 546, 546, 546]}, "dispersion_cm-1": {"(ζ, 0, 0)": {"ζ = 0": [0, 0, 0, 21, 26, 41, 47, 47, 50, 52, 55, 58, 62, 63, 73, 75, 78, 80, 81, 81, 85, 87, 88, 94, 109, 111, 116, 116, 123, 123, 132, 132, 134, 136, 139, 141, 143, 143, 147, 149, 160, 160, 167, 168, 178, 178, 179, 181, 191, 192, 205, 206, 217, 217, 226, 226, 236, 237, 243, 245, 258, 259, 261, 261, 262, 262, 269, 269, 399, 399, 400, 401, 499, 500, 501, 501, 515, 515, 517, 519, 538, 538, 540, 541], "ζ = 1/4*": [22, 26, 36, 38, 40, 41, 48, 52, 53, 57, 59, 59, 61, 61, 74, 77, 78, 79, 80, 81, 85, 87, 88, 93, 110, 110, 113, 113, 121, 122, 130, 130, 132, 135, 141, 143, 146, 146, 149, 149, 156, 156, 162, 163, 179, 180, 181, 183, 194, 194, 202, 203, 219, 219, 226, 226, 236, 237, 241, 242, 259, 260, 262, 262, 266, 266, 269, 269, 398, 399, 400, 400, 500, 500, 501, 501, 512, 513, 518, 519, 540, 541, 542, 542], "ζ = 1/2": [39, 39, 44, 44, 47, 47, 49, 49, 52, 52, 58, 58, 65, 65, 74, 74, 79, 79, 84, 84, 88, 88, 89, 89, 108, 108, 114, 114, 120, 120, 129, 129, 138, 138, 140, 140, 148, 148, 150, 150, 151, 151, 159, 159, 179, 179, 183, 183, 196, 196, 200, 200, 222, 222, 225, 225, 238, 238, 240, 240, 260, 260, 262, 262, 268, 268, 269, 269, 398, 398, 399, 399, 500, 500, 502, 502, 511, 511, 518, 518, 542, 542, 544, 544]}, "(0, ζ, 0)": {"ζ = 0": [0, 0, 0, 21, 26, 41, 47, 47, 50, 52, 55, 58, 62, 63, 73, 75, 78, 80, 81, 81, 85, 87, 88, 94, 109, 111, 116, 116, 123, 123, 132, 132, 134, 136, 139, 141, 143, 143, 147, 149, 160, 160, 167, 168, 178, 178, 179, 181, 191, 192, 205, 206, 217, 217, 226, 226, 236, 237, 243, 245, 258, 259, 261, 261, 262, 262, 269, 269, 399, 399, 400, 401, 499, 500, 501, 501, 515, 515, 517, 519, 538, 538, 540, 541], "ζ = 1/4*": [23, 26, 34, 43, 43, 44, 46, 51, 51, 52, 60, 63, 64, 66, 68, 70, 73, 76, 78, 80, 82, 87, 88, 91, 112, 113, 119, 120, 123, 127, 132, 134, 134, 136, 139, 141, 148, 148, 149, 150, 166, 166, 173, 174, 177, 179, 180, 182, 196, 198, 204, 205, 218, 218, 224, 225, 236, 237, 241, 242, 258, 259, 262, 262, 262, 263, 266, 267, 397, 397, 398, 399, 500, 501, 502, 502, 518, 518, 520, 521, 539, 540, 540, 542], "ζ = 1/2": [43, 43, 46, 46, 49, 49, 51, 51, 55, 55, 59, 59, 65, 65, 67, 67, 70, 70, 73, 73, 87, 87, 88, 88, 118, 118, 120, 120, 131, 131, 133, 133, 135, 135, 137, 137, 150, 150, 151, 151, 172, 172, 175, 175, 185, 185, 185, 185, 202, 202, 203, 203, 221, 221, 222, 222, 237, 237, 237, 237, 260, 260, 260, 260, 263, 263, 264, 264, 396, 396, 396, 396, 502, 502, 503, 503, 522, 522, 522, 522, 540, 540, 542, 542]}, "(0, 0, ζ)": {"ζ = 0": [0, 0, 0, 21, 26, 41, 47, 47, 50, 52, 55, 58, 62, 63, 73, 75, 78, 80, 81, 81, 85, 87, 88, 94, 109, 111, 116, 116, 123, 123, 132, 132, 134, 136, 139, 141, 143, 143, 147, 149, 160, 160, 167, 168, 178, 178, 179, 181, 191, 192, 205, 206, 217, 217, 226, 226, 236, 237, 243, 245, 258, 259, 261, 261, 262, 262, 269, 269, 399, 399, 400, 401, 499, 500, 501, 501, 515, 515, 517, 519, 538, 538, 540, 541], "ζ = 1/4*": [7, 9, 17, 19, 24, 43, 44, 48, 49, 51, 55, 57, 62, 63, 74, 75, 78, 80, 81, 81, 85, 86, 89, 94, 109, 111, 116, 116, 123, 123, 132, 133, 134, 135, 139, 141, 143, 143, 148, 149, 160, 160, 167, 168, 178, 178, 180, 181, 191, 192, 205, 206, 217, 217, 226, 226, 236, 237, 244, 245, 259, 259, 261, 261, 262, 262, 269, 269, 399, 399, 401, 401, 499, 500, 501, 501, 515, 515, 517, 518, 538, 538, 540, 541], "ζ = 1/2": [14, 14, 17, 17, 33, 33, 45, 45, 51, 51, 55, 55, 63, 63, 75, 75, 79, 79, 81, 81, 85, 85, 92, 92, 110, 110, 116, 116, 123, 123, 133, 133, 134, 134, 140, 140, 143, 143, 148, 148, 160, 160, 167, 167, 178, 178, 180, 180, 192, 192, 205, 205, 217, 217, 226, 226, 237, 237, 244, 244, 259, 259, 261, 261, 262, 262, 269, 269, 399, 399, 401, 401, 500, 500, 501, 501, 515, 515, 518, 518, 538, 538, 540, 540]}}, "density_of_states": {"bin_width_cm-1": 40, "percent_of_modes": [3, 20, 11, 15, 10, 12, 10, 0, 0, 4, 0, 0, 9, 6]}, "mean_frequency_cm-1": 210, "mean_frequency_by_element_cm-1": {"Rb": 66, "Eu": 97, "Si": 384, "S": 230}, "debye_temperature_of_the_mean_frequency_K": 402, "widest_gap_cm-1": 125, "branch_groups": [{"branches": 24, "range_cm-1": [0, 94], "kinetic_energy_percent": {"Rb": 48, "Eu": 33, "S": 16}}, {"branches": 28, "range_cm-1": [108, 206], "kinetic_energy_percent": {"S": 76, "Eu": 13}}, {"branches": 4, "range_cm-1": [217, 226], "kinetic_energy_percent": {"S": 89}}, {"branches": 4, "range_cm-1": [233, 245], "kinetic_energy_percent": {"S": 90}}, {"branches": 8, "range_cm-1": [258, 269], "kinetic_energy_percent": {"S": 89}}, {"branches": 4, "range_cm-1": [394, 401], "kinetic_energy_percent": {"S": 100}}, {"branches": 4, "range_cm-1": [499, 504], "kinetic_energy_percent": {"Si": 60, "S": 40}}, {"branches": 4, "range_cm-1": [511, 523], "kinetic_energy_percent": {"Si": 61, "S": 39}}, {"branches": 4, "range_cm-1": [538, 546], "kinetic_energy_percent": {"Si": 63, "S": 36}}], "zero_point_energy_meV_per_atom": 39.0, "vibrational_free_energy_meV_per_atom": {"50 K": 38, "100 K": 34, "200 K": 14, "298 K": -15, "600 K": -147, "1000 K": -379}, "vibrational_entropy_J_per_K_mol_atoms": {"50 K": 4.9, "100 K": 12.5, "200 K": 24.5, "298 K": 33.0, "600 K": 49.3, "1000 K": 61.8}, "isochoric_heat_capacity_J_per_K_mol_atoms": {"50 K": 7.8, "100 K": 14.3, "200 K": 20.0, "298 K": 22.3, "600 K": 24.2, "1000 K": 24.7}, "isochoric_specific_heat_at_298_K_J_per_g_K": 0.396, "mean_on_site_force_constant_N_per_m": {"Rb": 25, "Eu": 109, "Si": 297, "S": 130}, "rms_displacement_along_one_axis_at_298_K_Å": {"Rb": 0.165, "Eu": 0.11, "Si": 0.106, "S": 0.12}, "rms_displacement_along_one_axis_at_0_K_Å": {"Rb": 0.058, "Eu": 0.039, "Si": 0.05, "S": 0.057}, "rms_displacement_by_axis_at_298_K_Å": {"Rb": {"a": 0.2, "b": 0.157, "c": 0.13}, "Eu": {"a": 0.102, "b": 0.111, "c": 0.116}, "Si": {"a": 0.103, "b": 0.104, "c": 0.11}, "S": {"a": 0.119, "b": 0.121, "c": 0.121}}}, "ground_state": {"method": "r²SCAN+rVV10", "program": "dft", "energy_above_hull_meV_per_atom": 0, "magnetic_order": "ferromagnetic", "kind_of_order_is_decided_in_this_method": false}, "notes_on_the_results": {"notes": ["The zone's boundary is listed only where a wave doubles the cell. The softest mode there has 42% of its kinetic energy on Eu, 35% on S and 15% on Rb, and moves the atoms mostly along a.", "It's calculated as a metal, without LO–TO splitting, so if the real crystal has a gap, the top of each band of modes may be too low.", "The forces are those of its calculated ferromagnetic order at 0 K.", "The remaining notes are on the crystal's structure and ground state.", "Learned potentials relaxed some other structures of this formula and put them higher, and DFT didn't calculate them, so one may still be lower.", "Its Eu has a moment of about 6 μB, which marks it as trivalent, or nearly so. The real trivalent ion has no moment in its ground state, since its orbital moment, which is left out here, cancels its spin. r²SCAN+rVV10 also puts its one empty majority-spin 4f level at or just above the Fermi level, which closes any real gap or makes it far too narrow.", "The magnetic order is undecided, since the lowest states are too close to rank with confidence.", "r²SCAN puts europium's filled 4f states too high, which often closes a gap, and then makes its magnetic order unreliable. In that functional the crystal's electrons nearly fill whole bands, so the real one may well be a semiconductor.", "r²SCAN+rVV10 can choose the wrong magnetic order in a metal."]}, "run_times": {"this_property": ["r²SCAN+rVV10 single point, 212 runs (spin-polarised): from 39 s (28 atoms, 64 k-points) to 8.3 min (56 atoms, 32 k-points) on 16 vCPUs, summing to 8.6 h.", "phonopy, phonon spectrum and thermal properties from given force constants (28 atoms): 3 s on 4 vCPUs (AMD EPYC).", "phonopy, phonon density of states from given force constants (28 atoms): 2 s on 4 vCPUs (AMD EPYC).", "phonopy, phonon dispersion from given force constants (28 atoms): 2 s on 4 vCPUs (AMD EPYC).", "Together these used 138 vCPU-hours."]}}